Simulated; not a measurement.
{"series": "The residual resistivity of NiSi (MnP type) with W on sites of Ni", "what_changes": "their number", "about": "These values are gathered from the members' own records, and the series may have further members that aren't given here. A pair of members is compared in the methods that have both. The methods disagree on it if two put it in opposite orders, each by more than any stated margin, and it's otherwise too close to tell if one is within that margin. Signs are counted likewise. A percentage is null where the mean size is within the margin. Agreement between methods doesn't show that they're right.", "quantities": [{"quantity": "the residual resistivity, in µΩ·cm", "methods_and_checks": ["The Kubo–Greenwood formula on plane-wave DFT in VASP, with our own extrapolation from an added scattering rate η to none, in three random supercells of about 200 sites, with their atoms at rest after relaxations by a learned potential and then PBEsol. The cells' scatter leaves a value unsure by several per cent or more, in all the methods alike, so close members' order is unsure. We didn't calculate whether a crystal would hold so much disorder. We compared about 680 of our results with about 3 defects for each 100 sites, in PBEsol, with the dilute limit by another method and program, which they needn't match exactly. In hosts with ample carriers, about 530 defects with no spin gave a median of 0.99 times that limit, with four fifths between 0.78 and 1.22 times, and all between 0.3 and 2.5. Another 70 weak scatterers, whose limit is under 5 µΩ·cm, gave 0.8 to 2.3 times, and 34 that were run with spin 0.2 to 1.9. In semimetals and other hosts with few carriers, 46 gave 0.1 to 3.3 times. That leaves out the cases that we call unresolved and ten whose guests lay in another place, and no larger amount was compared. The functionals share these errors, so their spread is no bound on them. This method narrowly passed its lab check on crystals. r²SCAN (or PBEsol, for three with moments) was off by a factor of 1.32 on average, where our limit for passing is 1.35, against the measured residual resistivities of 21 crystals with 2 to 26% of vacancies or solutes. It gave 0.6 to 1.3 times the measured value, but 3.5 times for one nitride whose perfect crystal is unstable. It put in the right order all ten pairs that differ only in amount, and whose measured values differ by over 20%. None had interstitials or exchanged atoms, and none was of NiAl, TiN, Ru, Mo, Rh or Ir."], "members": [{"member": "3.1 for each 100 of all its sites, which is 6% of its Ni sites", "r²SCAN": 74.8, "PBEsol": 76.7, "LDA": 76.6}, {"member": "6.2 for each 100 of all its sites, which is 12% of its Ni sites", "note": "A cell changed its shape by 5%, which a film's surroundings might not allow.", "r²SCAN": 148.0, "PBEsol": 147.0, "LDA": 147.0}, {"member": "12.0 for each 100 of all its sites, which is 24% of its Ni sites", "note": "A cell changed its shape by 9%, which a film's surroundings might not allow. So it may no longer have the named structure.", "r²SCAN": 207.0, "PBEsol": 201.0, "LDA": 199.0}], "agreement": {"margin": 2.0, "all methods": {"on_each_member's_sign": {"agree": 3, "disagree": 0}, "on_each_pair's_order": {"agree": 3, "disagree": 0}}, "PBEsol against r²SCAN": {"on_each_member's_sign": {"agree": 3, "disagree": 0}, "on_each_pair's_order": {"agree": 3, "disagree": 0}, "mean_difference": -1.7, "mean_absolute_difference_as_percent_of_the_mean_size": 2.1, "mean_absolute_difference_in_changes_between_members_as_percent_of_their_mean_size": 6.0}, "LDA against r²SCAN": {"on_each_member's_sign": {"agree": 3, "disagree": 0}, "on_each_pair's_order": {"agree": 3, "disagree": 0}, "mean_difference": -2.4, "mean_absolute_difference_as_percent_of_the_mean_size": 2.5, "mean_absolute_difference_in_changes_between_members_as_percent_of_their_mean_size": 7.4}}}]}